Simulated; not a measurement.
{"formula": "CaCuCrTe3", "space_group": "P2_1/m", "property": "electric field gradients and quadrupole couplings", "method": {"name": "r²SCAN+rVV10", "program": "dft", "known_error": "In our tests on 74 crystals, none a known magnet or with a U, 83 quadrupole couplings lay typically 10% from the measured ones, but small ones can be far off, and in four salts with nearly degenerate d orbitals Fe's Mössbauer splittings were mostly 1.6 to 3 times too large."}, "notes": ["The gradients are for atoms at rest. Vzz is the tensor's principal value of largest size. A coupling is the size of eQVzz/h, for the isotope's tabulated quadrupole moment Q (Stone, IAEA, INDC(NDS)-0833, 2021). A site's number counts its element's sites in the structure's order.", "Spin–orbit coupling is left out, which can move the gradients at and beside Te. In our tests it moved some heavy elements' by next to nothing, and Bi's in Bi₂Se₃ by over half.", "The gradients are those of the magnetic state, whose order, uneven filling of the orbitals or slight distortion can give a site a gradient or an asymmetry that the structure's symmetry forbids. Where it makes a site's atoms differ, the largest is given. An NQR line leaves out the hyperfine field of that order, which would split it.", "The remaining notes are on the crystal's structure and ground state.", "r²SCAN+rVV10 can choose the wrong magnetic order, or give one to a crystal that really has none."], "caution": "Some of these results are doubtful; see the notes after them.", "structure": {"cell": {"a": 8.118, "b": 4.096, "c": 9.228, "beta": 102.27}, "sites": [["Ca", "2e", 0.1818, 0.25, 0.2639], ["Cu", "2e", 0.0669, 0.25, 0.5747], ["Cr", "2e", 0.6646, 0.25, 0.1582], ["Te", "2e", 0.1134, 0.25, 0.8689], ["Te", "2e", 0.567, 0.25, 0.8546], ["Te", "2e", 0.7389, 0.25, 0.4662]], "relaxed_in": "r²SCAN+rVV10", "starting_structure": "a calculated one from the Open Quantum Materials Database"}, "values": {"sites": {"Ca": {"Vzz_1e21_V_per_m2": 1.02, "asymmetry": 0.54, "isotope": "43Ca", "quadrupole_coupling_size_MHz": 1.01, "highest_NQR_line_MHz": 0.21}, "Cu": {"Vzz_1e21_V_per_m2": 1.35, "asymmetry": 0.87, "Vzz_axis": "along c (towards a neighbouring Te)", "isotope": "63Cu", "quadrupole_coupling_size_MHz": 7.17, "highest_NQR_line_MHz": 4.01}, "Cr": {"Vzz_1e21_V_per_m2": -0.97, "asymmetry": 0.99, "isotope": "53Cr", "quadrupole_coupling_size_MHz": 3.5, "highest_NQR_line_MHz": 2.01}, "Te1": {"Vzz_1e21_V_per_m2": 3.67, "asymmetry": 0.92}, "Te2": {"Vzz_1e21_V_per_m2": -4.16, "asymmetry": 0.27}, "Te3": {"Vzz_1e21_V_per_m2": 13.6, "asymmetry": 0.23}}}, "ground_state": {"method": "r²SCAN+rVV10", "program": "dft", "energy_above_hull_meV_per_atom": 75, "magnetic_order": "antiferromagnetic"}, "notes_on_the_results": {"notes": ["By Löwdin's projections, Cu's d orbitals hold 9.82 electrons, and dxy + dx²−y² − (dxz + dyz)/2 − dz² is 0.00, with z along the axis of Vzz. These counts move charge from anions to cations, so they compare only between sites with like neighbours, and to about 0.03 electron. A positive imbalance makes Vzz more positive, but uneven p orbitals, which aren't counted, often outweigh it.", "Where the asymmetry is near 1, Vzz's sign and axis say little.", "The remaining notes are on the crystal's structure and ground state.", "Calculated moments can open a gap as narrow as this crystal's in one that is really a metal, as r²SCAN's do in TaSe₂, though a real gap may also be wider."]}, "run_times": {"this_property": ["r²SCAN+rVV10 single point with electric field gradients (24 atoms, 144 k-points, spin-polarised): 1.7 min on 16 vCPUs (AMD EPYC).", "r²SCAN+rVV10 single point (24 atoms, 144 k-points, spin-polarised): 2.7 min on 16 vCPUs (AMD EPYC).", "Together these used 70 vCPU-minutes."]}}